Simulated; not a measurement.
{"formula": "Tl2VSe2F", "space_group": "P2_1/m", "property": "magnetic ordering temperature, exchange couplings and magnons", "method": {"name": "r²SCAN linear response, with a classical Monte Carlo", "program": "The DFT code and UppASD 6.0.2"}, "notes": ["These values belong to the calculated collinear order, which may well not be the real one, and another order would have others.", "The spins are turned slightly, with all the electrons free to relax, and the energy is mapped on E = −Σ J e·e over pairs of unit vectors, so a positive J favours parallel spins.", "The Curie–Weiss temperature is much rougher than an ordering temperature, and can have the wrong sign where couplings compete.", "A coupling's neighbours are the number of such pairs that an atom of its first site has, on average.", "With the same couplings, quantum spins S would have mean-field and Curie–Weiss temperatures (S + 1)/S times as large as these classical ones.", "The values leave out spin–orbit coupling.", "The remaining notes are on the crystal's structure and ground state.", "r²SCAN can choose the wrong magnetic order, or give one to a crystal that really has none."], "caution": "Some of these results are doubtful; see the notes after them.", "structure": {"cell": {"a": 6.348, "b": 3.846, "c": 11.4, "beta": 96.71}, "sites": [["Tl", "2e", 0.084, 0.25, 0.3122], ["Tl", "2e", 0.3501, 0.25, 0.6212], ["V", "2e", 0.7172, 0.25, 0.998], ["Se", "2e", 0.0638, 0.25, 0.8904], ["Se", "2e", 0.4442, 0.25, 0.1389], ["F", "2e", 0.6873, 0.25, 0.5402]], "relaxed_in": "r²SCAN", "starting_structure": "a calculated one, made by putting other elements into a structure from the Materials Project or the Crystallography Open Database and relaxing it with the learned potential PET-OMat"}, "values": {"curie_temperature_K": 300, "mean_field_temperature_K": 822, "curie_weiss_temperature_K": 822, "model_keeps_the_order": true, "magnon_bandwidth_meV": 332, "spin_wave_stiffness_meV_Å2": 110, "exchange_stiffness_pJ_per_m": 0.64, "mean_spins_with_what_they_induce_μB": {"V": 2.0}, "chief_couplings": [{"pair": "V–V", "distance_Å": 3.37, "neighbours": 2, "J_meV": 71.8}, {"pair": "V–V", "distance_Å": 3.85, "neighbours": 2, "J_meV": 20.5}, {"pair": "V–V", "distance_Å": 4.07, "neighbours": 2, "J_meV": 10.6}, {"pair": "V–V", "distance_Å": 7.42, "neighbours": 4, "J_meV": 1.6}, {"pair": "V–V", "distance_Å": 11.75, "neighbours": 2, "J_meV": 0.09}]}, "ground_state": {"method": "r²SCAN", "program": "dft", "energy_above_hull_meV_per_atom": 110, "magnetic_order": "ferromagnetic", "kind_of_order_is_decided_in_this_method": false}, "notes_on_the_results": {"notes": ["In this calculation it is an insulator, with a gap of 0.40 eV. That is judged on a k-mesh, between whose points so narrow a gap may close.", "All of one atom's couplings add up to: V +212 meV. The model fades them out between 7 and 14 Å, and each sum is of the faded ones, though the chief couplings are given whole.", "In the model this order is stable against every small turn, so no spiral, canting or other order lies lower.", "In one direction its order has next to no stiffness, since its layers or chains are hardly coupled or since couplings cancel, and a lone layer or chain of such spins never quite orders. So the Monte Carlo's figure is only an estimate: the temperature at which the order spreads across the finite sample that was simulated, or across one of its layers. Whether and where the real crystal orders would depend on its anisotropy and on quantum fluctuations, which are left out.", "The magnons are from linear spin-wave theory without anisotropy. Their stiffness is the geometric mean of three principal values that run from 3.8 to 670 meV Å².", "The response is on a k-mesh of 70 points, with a smearing of 0.05 eV.", "The remaining notes are on the crystal's structure and ground state.", "The crystal's relaxation began in space group P-3m1 with 6 atoms in the primitive cell, and didn't keep that symmetry.", "The magnetic order is undecided, since an order that lay near or below parallel spins in rougher runs has no final run on this structure.", "Without a U, the gap in r²SCAN of a compound with moments on an open d shell can be several times too narrow."]}, "run_times": {"this_property": ["r²SCAN single point (24 atoms, 32 k-points, spin-polarised, light settings): 10 s on 16 vCPUs (Intel Xeon).", "r²SCAN single point with exchange couplings (24 atoms, 70 k-points, spin-polarised): 9.2 min on 16 vCPUs (Intel Xeon).", "UppASD, classical Heisenberg Monte Carlo temperature scan with the model's ground state and spin waves (4 spins and 180 couplings per cell, supercells of some thousands of spins): 1.8 min on 2 vCPUs (AMD EPYC).", "Together these used 2.5 vCPU-hours."]}}